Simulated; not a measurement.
{"material": "amorphous Al₂O₃", "defect": "Cl in place of O", "method": "These results are calculated by density functional theory, in the hybrid HSE06 unless a key names another functional. The film is modelled by 6 periodic cells, with no surface, which were chosen from 8 for a low energy and a wide gap. First the learned potential PET-MAD-S 1.6 quenched them from the melt at about 60 K/ps, with springs to keep hot anions from pairing. r²SCAN then aged each by keeping whichever of over 100 local disturbances lowered it, and r²SCAN+rVV10 relaxed it to zero stress. Plain r²SCAN then relaxed its atoms once more. Each site is a random O atom of a cell. The film only relaxes about the defect, and isn't melted or annealed with it, so an impurity that was there during growth may be bonded otherwise. Our plane-wave PAW DFT code relaxed each charge at fixed volume and spin, first in r²SCAN (500 eV) from distorted starts and from the neighbouring charges' structures, and then in HSE06 (450 eV) from the best of those, at the k-point (¼, ¼, ¼), with Γ too for the band edges. Spin–orbit coupling and zero-point motion are left out. Charged cells have Kumagai and Oba's correction, and vertical levels that of Gake et al., both in our own code, with the film's dielectric constants from perturbation theory in r²SCAN, at Γ in one to three of its cells.", "known_error": "In our tests, mostly on vacancies, H and main-group guests in oxides and nitrides, a site's thermodynamic level in HSE06 moved by 0.05 eV in VASP at the same structures (root mean square), by 0.2 in a cell four times as large, and by 0.2 with 60% more starts, which moved a mean of six sites by 0.1. Most hardly moved, and a few by 1 eV or more. Those starts moved HSE06's vertical levels by 0.4 eV, and formation energies in both HSE06 and r²SCAN by 0.2, apart from two sites in Si₃N₄. Where we compared them, HSE06's gaps of such cells lay from about 1.5 eV under measured ones (SiO₂ and AlN) to about 1 over (Nb₂O₅), so whether a level near an edge is in a real film's gap isn't settled.", "check_against_measurements": "In HSE06, eleven vertical levels in amorphous oxides were 0.9 eV from measured absorption, photoemission and detrapping energies (root mean square), which misses our bar of 0.6, though an absorption also has the attraction that these leave out. The error in a change was 1.2 eV, against 2.1 for predicting none. HSE06's thermodynamic levels in two silicate glasses failed against redox potentials in melts: under 80% of pairs were in order, and changes were worse than predicting none. A melt compensates each charge and these cells don't, and the errors follow the defect's charge, by about 1 eV for each unit.", "warnings": [], "definitions": "A level is the Fermi level at which two relaxed charges are equal in energy, whatever barrier lies between them. A vertical level keeps the atoms of its first charge, and has no attraction between electron and hole. Each method's edges are its own highest filled and lowest empty levels of the same cell with nothing added. They can be tail states, and they and the film's own traps can lie on the miscoordinated atoms that a fast quench leaves. U is the level at which a charge gains an electron less that at which it loses one. It is given only at sites where every carrier is on or beside the defect, so its mean needn't be the difference of the mean levels. A carrier counts as spread if under about half of it lies in a sphere of 15 atoms' volume. So small a cell can't hold a shallow, hydrogen-like state. A state with no unpaired electron is spin-restricted. Each method has its own state of each charge, which is the lowest that it found, except that one with a spread carrier has to be 0.7 eV lower to count, and one with a carrier trapped elsewhere 0.5 eV. Charges that weren't tried can be lower, as the film itself can trap further carriers. A bond is any contact within 0.45 Å of the covalent radii's sum that no third atom bridges at over 80°. Formation energies have the Fermi level at the method's own valence edge, and exchange atoms with Cl₂ molecules and O₂ molecules. They leave out what the glass itself gained, where undoing the defect shows a gain.", "charges_tried": ["+1", "0", "−1"], "sites": 6, "levels": [{"charges": "+1/0", "above_valence_edge_in_hse06_ev": {"mean": 5.11, "standard_deviation": 0.17, "sites": 6}, "below_conduction_edge_in_hse06_ev": {"mean": 0.36, "standard_deviation": 0.08, "sites": 6}, "above_valence_edge_by_site_in_hse06_ev": [5.31, 5.27, 5.17, 5.03, 4.85, 5.02], "above_valence_edge_where_all_carriers_are_on_or_beside_the_defect_in_hse06_ev": {"mean": 4.94, "standard_deviation": 0.13, "sites": 2}, "above_valence_edge_in_r2scan_ev": {"mean": 4.18, "standard_deviation": 0.16, "sites": 6}, "notes_on_hse06": ["At 4 of the 6 sites a carrier lies mainly on the film's atoms beyond the defect's first neighbours at charge 0, in a trap that the film has anyway or that the defect made.", "At 2 of the 6 sites the spin changes on the atoms beside the Cl, and hardly on the Cl itself."]}, {"charges": "0/−1", "above_valence_edge_in_hse06_ev": {"mean": 4.47, "standard_deviation": 0.18, "sites": 6}, "below_conduction_edge_in_hse06_ev": {"mean": 0.99, "standard_deviation": 0.26, "sites": 6}, "above_valence_edge_by_site_in_hse06_ev": [4.5, 4.16, 4.69, 4.38, 4.57, 4.54], "above_valence_edge_in_r2scan_ev": {"mean": 3.71, "standard_deviation": 0.19, "sites": 6}, "notes_on_hse06": ["At 4 of the 6 sites a carrier lies mainly on the film's atoms beyond the defect's first neighbours at charge 0 and −1, in a trap that the film has anyway or that the defect made.", "At 2 of the 6 sites a carrier lies mainly on the film's atoms beyond the defect's first neighbours at charge −1, in a trap that the film has anyway or that the defect made."]}, {"charges": "+1/−1", "above_valence_edge_in_hse06_ev": {"mean": 4.79, "standard_deviation": 0.1, "sites": 6}, "below_conduction_edge_in_hse06_ev": {"mean": 0.67, "standard_deviation": 0.13, "sites": 6}, "above_valence_edge_by_site_in_hse06_ev": [4.91, 4.71, 4.93, 4.7, 4.71, 4.78], "above_valence_edge_in_r2scan_ev": {"mean": 3.95, "standard_deviation": 0.1, "sites": 6}, "notes_on_hse06": ["At all 6 sites a carrier lies mainly on the film's atoms beyond the defect's first neighbours at charge −1, in a trap that the film has anyway or that the defect made."]}], "vertical_levels": [{"from_charge": "0", "to_charge": "+1", "above_valence_edge_in_hse06_ev": {"mean": 2.32, "standard_deviation": 0.21, "sites": 2}, "below_conduction_edge_in_hse06_ev": {"mean": 3.06, "standard_deviation": 0.3, "sites": 2}, "above_valence_edge_by_site_in_hse06_ev": [null, null, null, 2.17, 2.47, null], "notes_on_hse06": ["At 4 of the 6 sites there is no value, as a carrier lay away from the defect, the orbital nearest the gap wasn't the defect's, the changed state wasn't found on it, or a calculation failed. The mean leaves such sites out."]}], "states_in_hse06": [{"charge": "+1", "sites_where_it_is_the_lowest_of_the_charges_tried_somewhere_in_the_gap": 6, "sites_by_unpaired_electrons": {"0": 6}, "bonds_of_the_added_Cl": {"Al": {"mean_number": 2.5, "mean_length_angstrom": 2.34}}, "formation_energy_in_hse06_ev": {"mean": 0.42, "standard_deviation": 0.5, "sites": 6}, "formation_energy_in_r2scan_ev": {"mean": 1.32, "standard_deviation": 0.47, "sites": 6}}, {"charge": "0", "sites_by_where_its_carriers_lie": {"some trapped elsewhere in the film": 4, "on or beside the defect": 2}, "sites_where_it_is_the_lowest_of_the_charges_tried_somewhere_in_the_gap": 0, "sites_by_unpaired_electrons": {"1": 6}, "sites_by_element_with_most_spin": {"Al": 6}, "the_guests_spin_and_bonds_are_of": "the 2 of these sites with no carrier elsewhere", "spin_on_the_added_Cl_where_the_state_has_unpaired_electrons": {"mean": 0.08, "standard_deviation": 0.04, "sites": 2}, "bonds_of_the_added_Cl": {"Al": {"mean_number": 3.5, "mean_length_angstrom": 2.43}}, "formation_energy_in_hse06_ev": {"mean": 5.53, "standard_deviation": 0.37, "sites": 6}, "formation_energy_in_r2scan_ev": {"mean": 5.5, "standard_deviation": 0.36, "sites": 6}}, {"charge": "−1", "sites_by_where_its_carriers_lie": {"some trapped elsewhere in the film": 6}, "sites_where_it_is_the_lowest_of_the_charges_tried_somewhere_in_the_gap": 6, "sites_by_unpaired_electrons": {"0": 6}, "bonds_of_the_added_Cl": {"Al": {"mean_number": 2.5, "mean_length_angstrom": 2.39}}, "formation_energy_in_hse06_ev": {"mean": 10.0, "standard_deviation": 0.37, "sites": 6}, "formation_energy_in_r2scan_ev": {"mean": 9.21, "standard_deviation": 0.36, "sites": 6}}], "film": {"cells": 6, "atoms_in_a_cell": {"Al": 44, "O": 66}, "atoms_of_all_its_cells_by_number_of_bonds_in_r2scan": {"Al": {"4": 123, "5": 122, "6": 19}, "O": {"2": 13, "3": 342, "4": 41}}, "density_in_r2scan_rvv10_g_per_cm3": 3.18, "static_dielectric_constant_in_r2scan": 7.95, "electronic_dielectric_constant_in_r2scan": 2.79, "gap_in_hse06_ev": 5.46, "gap_in_r2scan_ev": 4.36, "cells_found_to_trap_one_hole_stably_with_nothing_added_in_hse06": "6 of 6", "level_of_that_hole_above_valence_edge_in_hse06_ev": {"mean": 0.62, "standard_deviation": 0.25, "sites": 6}, "cells_found_to_trap_one_electron_stably_with_nothing_added_in_hse06": "0 of 6"}, "run_times": ["a batch of r²SCAN relaxations in our DFT code, 115 runs (110 atoms): 11 to 560 s each on 16 vCPUs (AMD EPYC, Intel Xeon).", "a batch of r²SCAN single points in our DFT code, 6 runs (110 atoms): 9 to 12 s each on 16 vCPUs (AMD EPYC).", "a batch of HSE06 relaxations in our DFT code, 34 runs (2 to 110 atoms): 10 to 663 s each on 16 vCPUs (AMD EPYC, Intel Xeon).", "a batch of HSE06 single points in our DFT code, 8 runs (110 atoms): 19 to 67 s each on 16 vCPUs (AMD EPYC)."]}